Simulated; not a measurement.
{"formula": "Ta2O5", "space_group": "C2/c", "property": "point defect", "of": {"defect": "interstitial O"}, "method": {"name": "HSE06 supercell at one k-point, with the atoms relaxed from where r²SCAN left them after a search in PBEsol, and corrected for its size, with r²SCAN's changes of energy in a larger supercell of 168 atoms", "program": "VASP 6.6.1, with our DFT code for the band gap and the permittivities, and pydefect 0.10.1 for the correction", "known_error": "This sort of defect wasn't checked systematically, but donors' levels deeper than 0.1 eV were 0.3 eV from measured ones on average, and anion vacancies' 0.5 eV; those tests had no larger supercell and no relaxation in the hybrid."}, "notes": ["Charges from +2 to −2 were calculated, in a supercell of 70 atoms whose images lie 9.7 Å apart. There, at one mean-value k-point, away from Γ, VASP relaxed 37 defect structures with PBEsol, and then, with r²SCAN, the best at each charge that the defect held. A relaxation stops, often at its first step in the second functional, once it is predicted to gain under 4 meV more in the first or 8 meV in the second, and that gain is counted. One that runs out of steps may have up to 50 meV left. The size correction (after Kumagai and Oba) uses a static permittivity of 20 to 47 by axis.", "Each charge's spin was chosen in PBEsol, at a k-point that splits degenerate levels, so a higher one may be the true one. Only its likeliest places were calculated, so a lower one may have been missed. Only the nearest neighbours are listed, so longer bonds may be left out.", "In such a compound of Ta, HSE06's gap may be too wide as well as too narrow, and the levels' depths err with it.", "The remaining notes are on the crystal's structure and ground state.", "In a wide-gap oxide of Ti, V, Nb, Ta, Mo or W, the gap in r²SCAN is typically 0 to 15% below the measured edge of absorption, by our tests."], "values": {"host_band_gap_eV": 4.7, "stable_charges": [2, 0, -2], "transition_levels": [{"charges": "+2/0", "above_valence_band_eV": 1.42, "below_conduction_band_eV": 3.28}, {"charges": "0/-2", "above_valence_band_eV": 2.71, "below_conduction_band_eV": 2.0}]}, "structure": {"cell": {"a": 12.82, "b": 4.867, "c": 5.534, "beta": 103.83}, "sites": [["Ta", "8f", 0.1403, 0.2463, 0.2653], ["O", "4e", 0, 0.1032, 0.25], ["O", "8f", 0.1103, 0.4452, 0.975], ["O", "8f", 0.2049, 0.0707, 0.6276]], "relaxed_in": "r²SCAN", "starting_structure": "a calculated one from the Open Quantum Materials Database"}, "ground_state": {"method": "r²SCAN", "program": "our DFT code", "energy_above_hull_meV_per_atom": 0, "magnetic_order": "none"}, "notes_on_the_results": {"notes": ["VASP then relaxed the perfect cell and six of the defect's structures in HSE06, on the same lattice. The perfect cell's atoms moved by up to 0.04 Å, which gained 0.08 eV, and the defect's structures were given the same moves beforehand. The valence-band top is the perfect cell's highest level, moved by r²SCAN's step from its k-point to the true top. The gap of 4.70 eV is HSE06's by our DFT code on r²SCAN's structure, plus the 0.01 eV by which relaxing widened it at the cell's k-point. These values leave out spin–orbit coupling, which narrows the ground state's gap by 0.04 eV.", "With r²SCAN, VASP also relaxed the states that are stable or nearly so in a larger supercell, of 168 atoms whose images lie 12.8 Å apart, and corrected them likewise. That changed their energies by +0.09 eV at +2, +0.03 eV at +1, +0.01 eV at 0, +0.06 eV at −1 and +0.14 eV at −2. HSE06 wasn't run in that cell, and its energies at those charges are given the same changes.", "As the Fermi level rises through the gap, the defect's charge goes from +2 to 0, then −2. (+2/0) lies 1.42 eV above the valence-band top and 3.28 eV below the conduction-band bottom. It takes more than one electron at once (negative U), and there the charge +1 lies 0.25 eV higher. (0/−2) lies 2.71 eV above the valence-band top and 2.00 eV below the conduction-band bottom. It takes more than one electron at once (negative U), and there the charge −1 lies 0.34 eV higher.", "Counting from the valence-band top, the study from r²SCAN's energies, in HSE06's gap of 4.69 eV on r²SCAN's structure, has (+2/0) at 1.31 eV; (0/−2) at 2.59 eV.", "At a charge of −2, it has 3 Ta at 2.01 to 2.35 Å and 3 O at 2.23 to 2.32 Å, and one O atom has moved 1.0 Å away from it. At a charge of 0, it has 1 O at 1.45 Å, and one O atom has moved 0.7 Å away from it. At a charge of +2, it has 2 O at 1.39 to 1.45 Å.", "The defect's own relaxation in HSE06 gained 0.14 eV at +2, 0.08 eV at +1, 0.05 eV at 0, 0.07 eV at −1 and 0.02 eV at −2.", "The following capture's numbers are only for information, and aren't settled, since one of its two states isn't counted as stable. At a charge of −2 the defect can capture a hole from the valence-band top, which frees 2.37 eV. The atoms then move, by 3.6 amu^½ Å in mass-weighted distance, and give 1.40 eV to phonons, so the emission peaks at 0.97 eV. Of that relaxation, 0.29 eV is the correction for the cell's size, mostly for the ions' polarisation beyond it. The motion and its forces are only those within the cell. By the forces that set off that motion, the phonons' mean energy is 53 meV, and so the Huang–Rhys factor is 26. That makes the band 0.64 eV wide at half its height in the cold, and 0.73 eV at 300 K. The two states' parabolas cross 0.17 eV up, which is the classical barrier to capture without light. Any error in HSE06's gap passes into these energies. This capture is at the level (−1/−2), 2.37 eV above the valence-band top and 2.34 eV below the conduction-band bottom. That isn't among the levels above, since the state at a charge of −1 misses being stable by 0.34 eV where it comes nearest. In that state, with one unpaired electron and 88% of the atoms' spin on two O, it has 2 O at 1.94 to 2.34 Å and 2 Ta at 2.06 to 2.09 Å, and one O atom has moved 1.0 Å away from it."]}, "run_times": {"this_property": ["Our DFT code, r²SCAN single point (14 atoms, 60 k-points): 4 s on 4 vCPUs (AMD EPYC).", "Our DFT code, HSE06 single point with band energies (14 atoms, 36 k-points, bands at 7 k-points): 61 s on 16 vCPUs (AMD EPYC).", "Our DFT code, r²SCAN single point with band energies (14 atoms, 120 k-points, bands at 4 k-points): 8 s on 4 vCPUs (AMD EPYC).", "Our DFT code, r²SCAN DFPT Γ-point phonons, permittivity and Born charges with their ground state (14 atoms, 60 k-points, 60-point k-mesh for the density and further k-points of its own for the field's response): 23 s on 16 vCPUs (AMD EPYC).", "pydefect, finite-size charge corrections, 48 runs: 1 to 4 s each on 4 vCPUs (AMD EPYC), summing to 1.8 min.", "Its runs, timed or not, include those on the perfect crystal, and the semilocal search for the defect's structures."]}}